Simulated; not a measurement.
{"formula": "FrTi3F9", "space_group": "C2/m", "property": "electric field gradients and quadrupole couplings", "method": {"name": "r²SCAN+U (U = 1.4 eV on Ti)", "program": "dft", "known_error": "In our tests on 74 crystals, none a known magnet or with a U, 83 quadrupole couplings lay typically 10% from the measured ones, but small ones can be far off, and in four salts with nearly degenerate d orbitals Fe's Mössbauer splittings were mostly 1.6 to 3 times too large."}, "notes": ["The gradients are for atoms at rest. Vzz is the tensor's principal value of largest size. A coupling is the size of eQVzz/h, for the isotope's tabulated quadrupole moment Q (Stone, IAEA, INDC(NDS)-0833, 2021). A site's number counts its element's sites in the structure's order.", "We haven't compared a gradient at Fr with measurement, so the known error doesn't cover it.", "The gradients are those of the magnetic state, whose order, uneven filling of the orbitals or slight distortion can give a site a gradient or an asymmetry that the structure's symmetry forbids. Where it makes a site's atoms differ, the largest is given. An NQR line leaves out the hyperfine field of that order, which would split it.", "The values leave out spin–orbit coupling.", "The remaining notes are on the crystal's structure and ground state.", "Nearly all the compounds of Fr from which the hull is built are copies of like elements' compounds, so a missing competing phase is likelier than usual.", "r²SCAN+U can choose the wrong magnetic order, or give one to a crystal that really has none.", "A U can give moments to a compound with one d electron that really has none, as it does the metal SrVO₃, and VO₂, whose ions really pair.", "With a U, an order of the d orbitals can distort a crystal far more than it really does."], "caution": "Some of these results are doubtful; see the notes after them.", "structure": {"cell": {"a": 7.734, "b": 13.357, "c": 3.971, "beta": 90.89}, "sites": [["Fr", "2a", 0, 0, 0], ["Ti", "2d", 0, 0.5, 0.5], ["Ti", "4f", 0.25, 0.25, 0.5], ["F", "2b", 0, 0.5, 0], ["F", "4e", 0.25, 0.25, 0], ["F", "4h", 0, 0.204, 0.5], ["F", "8j", 0.1987, 0.3985, 0.506]], "relaxed_in": "r²SCAN+U (U = 1.4 eV on Ti)", "starting_structure": "a guess, made by putting other elements into another crystal's structure, with its cell estimated from like compounds, by learned potentials and a fit to DFT's volumes"}, "values": {"sites": {"Fr": {"Vzz_1e21_V_per_m2": 9.53, "asymmetry": 0.26}, "Ti1": {"Vzz_1e21_V_per_m2": 5.79, "asymmetry": 0.71, "Vzz_axis": "along c (towards a neighbouring F)", "isotope": "49Ti", "quadrupole_coupling_size_MHz": 34.6, "highest_NQR_line_MHz": 7.02}, "Ti2": {"Vzz_1e21_V_per_m2": 7.41, "asymmetry": 0.26, "Vzz_axis": "at 19° to its shortest bond (to F)", "isotope": "49Ti", "quadrupole_coupling_size_MHz": 44.2, "highest_NQR_line_MHz": 9.41}, "F1": {"Vzz_1e21_V_per_m2": 6.29, "asymmetry": 0.0}, "F2": {"Vzz_1e21_V_per_m2": 6.81, "asymmetry": 0.06}, "F3": {"Vzz_1e21_V_per_m2": 5.87, "asymmetry": 0.17}, "F4": {"Vzz_1e21_V_per_m2": 5.77, "asymmetry": 0.21}}}, "ground_state": {"method": "r²SCAN+U", "program": "dft", "energy_above_hull_meV_per_atom": 0, "magnetic_order": "ferromagnetic", "kind_of_order_is_decided_in_this_method": false}, "notes_on_the_results": {"notes": ["At Fr, F1, F2, F3 and F4, a coarser mesh of k-points may change the gradient by up to a quarter, or by 0.04 × 10²¹ V/m² where it is small.", "The remaining notes are on the crystal's structure and ground state.", "The crystal's relaxation began in space group P6/mmm with 13 atoms in the primitive cell, and didn't keep that symmetry.", "The magnetic order is undecided, since the lowest states are too close to rank with confidence.", "The electrons with a U may settle in several states, and this is the lowest that a search found in this cell.", "The crystal comes out as a metal with its U, which suits insulators: a U favours moments, and an order of charges or orbitals that would open a gap can be missed."]}, "run_times": {"this_property": ["r²SCAN+U single point with electric field gradients, 2 runs (13 atoms, spin-polarised): 81 s (448 k-points) and 3.0 min (960 k-points) on 16 vCPUs (Intel Xeon)."]}}